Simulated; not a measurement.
{"formula": "BN", "space_group": "P6_3/mmc", "property": "refractive index and optical absorption", "method": {"name": "r²SCAN+rVV10 by independent particles, moved to HSE06's gap, without excitons, local fields, phonons or spin–orbit coupling", "program": "dft", "known_error": "In our tests on 54 crystals with direct gaps over 1.2 eV, it missed the refractive index measured below the gap by 3% on average, while Abbe numbers were about a quarter too high, and absorption near the edge was often only half the measured."}, "notes": ["Local fields would lower the index and the absorption most for light polarised perpendicular to its layers. In our tests on four layered semiconductors, that index less the one within the layers was 0.2 to 0.6 too high, so a large birefringence may be half the real one, and a small one many times too small or of the wrong sign.", "Coordinates of k are in the reciprocal axes of the conventional cell.", "The remaining notes are on the crystal's structure and ground state.", "A crystal with this formula and space group has been made, but this one began from another, predicted structure, and needn't have the same arrangement of atoms.", "The gap in r²SCAN+rVV10 is typically 20 to 30% too narrow, by our tests."], "values": {"refractive_index_at_long_wavelengths": 1.94, "electronic_permittivity": 3.78, "refractive_index_at_589_nm": 1.99, "refractive_index_at_589_nm_by_polarisation": {"across c": 2.12, "along c": 1.69}, "birefringence_at_long_wavelengths": 0.393, "birefringence_at_589_nm": 0.43, "abbe_number": 32, "onset_of_direct_absorption_at_1_per_μm_eV": 4.9, "onset_above_band_gap_eV": 0.03, "onset_of_direct_absorption_at_10_per_μm_eV": 5.07, "direct_absorption_at_589_nm_per_μm": 0, "efficiency_of_an_ideal_solar_cell_0.5_μm_thick_by_direct_absorption_percent": 0.0}, "measured": ["Measured: electronic permittivity 4.95 (hexagonal (hBN), in the basal plane, optical measurements).", "Measured: electronic permittivity 4.95 (hexagonal, in the basal plane, 300 K).", "Measured: electronic permittivity 2.86 (hexagonal (hBN), along c, optical measurements).", "Measured: refractive index 1.952 (3-coordinated, at 589 nm, mean over crystal directions).", "Measured: refractive index 2.1 (hexagonal (h-BN), in the basal plane).", "Measured: refractive index 1.75 (hexagonal (h-BN), along c).", "Measured: refractive index 2.0501 (single crystal, at 589 nm, in the basal plane, imaging spectroscopic ellipsometry).", "Measured: refractive index 1.72 (hexagonal graphite-type, at 589 nm, along c).", "Measured: size of the birefringence 0.9 (hexagonal layered (hBN), single crystal, at 250 nm, optically negative, imaging spectroscopic ellipsometry)."], "structure": {"cell": {"a": 2.5, "c": 6.587}, "sites": [["B", "2b", 0, 0, 0.25], ["N", "2c", "1/3", "2/3", 0.25]], "relaxed_in": "r²SCAN+rVV10", "starting_structure": "a calculated one from the Alexandria database"}, "ground_state": {"method": "r²SCAN+rVV10", "program": "dft", "energy_above_hull_meV_per_atom": 0, "magnetic_order": "none"}, "notes_on_the_results": {"notes": ["Every transition is moved up by 0.76 eV, which makes the least direct gap 4.90 eV, as in HSE06. The band gap in HSE06 is 4.87 eV, and without phonons nothing is absorbed between the two.", "The transition across r²SCAN+rVV10's least direct gap, at a point near k = (0.33, 0.33, 0), is allowed: its Kane energy 2|p|²/m is 3.09 eV, as a mean over polarisations (4.6 across c and 0.00 along c). Another strong transition lies only 0.06 eV higher, and isn't counted.", "Some polarisation reaches 1 per μm at 4.90 eV, and at 5.68 eV all of them do, a spread of 0.78 eV. By axis, it is first reached at 4.90 eV across c and 5.68 eV along c.", "Up to 12 eV, the mean ε₂, smoothed, has peaks of 6.2 at 6.7 eV and 3.2 at 11.1 eV.", "The onsets share the error of HSE06's gap. In our tests on crystals other than halides to which it gave 4 to 6 eV, HSE06 missed 14 measured band gaps by 0.4 eV on average, nearly always too narrow, and 28 edges of absorption by as much, either way."]}, "run_times": {"this_property": ["HSE06 single point with band energies (4 atoms, 192 k-points, bands at 5 k-points): 5 s on 16 vCPUs (AMD EPYC).", "r²SCAN+rVV10 single point with independent-particle optics, 2 runs (4 atoms, 605 k-points): 3 s (1 k-point for the optics, 7 empty bands) and 11 s (10 empty bands) on 4 vCPUs (AMD EPYC).", "Together these used 2.3 vCPU-minutes."]}}